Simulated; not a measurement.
{"material": "amorphous Hf₆₅La₁₉Ti₁₆ oxide", "nominal_atomic_percent": {"Hf": 22.38, "La": 6.54, "O": 65.58, "Ti": 5.51}, "how_its_cells_were_made": "The learned potential PET-MAD-S 1.6 cooled 6 melts of about 99 atoms (starting temperature 4300 to 4500 K) at 95 to 98 K/ps, with its pressure corrected to DFT's, to 45% of their starting temperature, and then to 300 K in a few ps. VASP, in r²SCAN+rVV10 without spin, then relaxed each glass's atoms and volume at 0 K. Springs kept the hot anions from pairing. So fast a quench leaves more disorder than a real glass has, and the composition may really crystallise or unmix.", "cell": "Number 3 of 5. One cell's values scatter about the glass's.", "atoms_in_the_cell": {"Hf": 22, "La": 8, "O": 66, "Ti": 5}, "structure": {"method": "A learned potential's quench, last relaxed in r²SCAN+rVV10 by our DFT code.", "cubic_cell_side_angstrom": 10.967, "positions_angstrom": {"Hf": [[3.29, 6.44, 6.92], [9.65, 10.13, 4.24], [5.91, 6.44, 1.13], [0.89, 5.12, 8.72], [10.16, 10.57, 8.12], [6.01, 5.36, 5.77], [4.23, 1.17, 10.94], [0.61, 8.46, 2.57], [1.99, 1.53, 8.31], [6.49, 7.98, 3.9], [5.43, 10.8, 2.93], [3.32, 6.93, 3.22], [5.25, 0.8, 7.89], [2.87, 3.72, 1.73], [7.43, 0.86, 10.29], [2.2, 0.39, 2.58], [3.03, 6.45, 10.77], [6.19, 3.01, 2.19], [7.42, 2.49, 5.04], [8.3, 8.68, 1.07], [0.09, 5.89, 0.77], [1.69, 8.83, 9.18]], "La": [[5.24, 4.24, 8.96], [8.64, 5.26, 3.2], [8.75, 3.27, 8.14], [3.57, 2.57, 4.95], [2.06, 9.67, 5.68], [10.64, 2.5, 3.88], [5.65, 8.29, 9.01], [9.65, 7.38, 6.35]], "O": [[8.1, 8.89, 4.76], [1.05, 6.96, 9.9], [6.46, 2.15, 8.92], [9.86, 5.7, 8.1], [2.32, 10.89, 9.65], [4.39, 3.47, 2.98], [2.43, 8.82, 3.4], [1.84, 4.73, 0.2], [1.35, 3.47, 5.31], [0.01, 9.92, 9.92], [2.98, 5.58, 8.8], [8.71, 0.87, 8.65], [4.05, 4.6, 6.2], [2.34, 1.6, 0.69], [2.0, 2.36, 3.04], [6.4, 1.17, 6.27], [3.41, 0.83, 6.89], [3.87, 2.06, 9.05], [3.39, 8.32, 10.19], [6.92, 7.69, 10.87], [3.96, 10.83, 1.56], [0.35, 8.81, 7.59], [2.44, 6.9, 5.1], [9.47, 7.03, 0.01], [2.13, 5.13, 3.27], [0.67, 0.5, 7.17], [10.44, 4.42, 10.16], [0.18, 1.71, 9.78], [6.95, 9.62, 2.33], [9.21, 2.88, 5.82], [6.84, 3.84, 6.79], [1.24, 5.86, 6.89], [0.51, 0.2, 3.98], [7.5, 5.01, 9.34], [10.39, 6.82, 2.4], [7.52, 7.12, 2.37], [5.46, 10.87, 9.75], [8.08, 7.69, 8.26], [6.45, 4.13, 4.21], [4.54, 3.13, 0.49], [9.74, 9.46, 2.36], [4.94, 6.75, 4.59], [10.45, 4.12, 1.74], [10.44, 5.44, 4.78], [3.49, 0.25, 4.08], [8.24, 2.85, 3.09], [3.03, 8.41, 7.55], [8.23, 10.11, 10.72], [9.07, 10.0, 6.55], [1.76, 7.15, 1.44], [5.01, 6.15, 10.29], [10.8, 1.39, 1.33], [5.32, 6.49, 7.44], [7.55, 6.5, 5.1], [1.19, 10.03, 1.34], [5.92, 1.56, 3.71], [4.99, 7.86, 2.36], [5.76, 9.76, 4.71], [3.95, 5.7, 1.56], [0.02, 8.63, 4.64], [1.34, 3.34, 8.1], [8.53, 2.47, 10.9], [6.85, 4.74, 1.45], [6.19, 9.96, 7.38], [8.31, 0.59, 4.63], [6.17, 1.22, 1.05]], "Ti": [[7.21, 10.36, 5.89], [0.79, 0.38, 10.95], [1.22, 5.24, 5.02], [8.63, 6.41, 9.37], [10.23, 2.84, 0.3]]}}, "density": {"method": "The volume that VASP's r²SCAN+rVV10 gave after the learned potential's quench.", "known_error": "It was 4% from the measured density (root mean square) in 45 oxide glasses and dense films.", "g_per_cm3": 7.97}, "thermal_conductivity": {"method": "Calculated by the harmonic theory of Allen and Feldman, in r²SCAN+rVV10 without spin, by our plane-wave PAW DFT code. That relaxed the cell's atoms again at its volume, to 0.003 eV/Å, and found its force constants by perturbation theory, at 500 eV and Γ. They were interpolated to 4×4×4 wavevectors, with the long-ranged forces of the Born charges. A mode's diffusivity sums its couplings to the others by the heat flux, and we gave that sum's delta function a Gaussian's standard deviation of 1.1 meV, which is four spacings of the lower half of the modes. The modes have Bose–Einstein statistics, and the structure is frozen at every temperature. Anharmonicity, the long free paths of sound waves, any electrons' heat and a film's interfaces are left out.", "known_error": "It usually reads low, and it failed its check on films. For about 55 bulk oxide glasses at room temperature, it gave a median 0.8 of the measured value, and 0.65 to 1.1 for eight in ten. About a quarter of those were measured as diffusivities, which we multiplied by our own heat capacities. For 19 oxide and nitride films the median was 0.8 too, but that range was 0.5 to 1.6, and it predicted the changes between one laboratory's films no better than assuming none. In–Zn and In–Ga–Zn oxides read 0.45 to 0.75, and no oxide of Hf or Zr could be checked. Other temperatures are nearly unchecked, and the cold values can be much lower still, as Si₃N₄'s was at 100 K.", "at_300_k_w_per_m_k": 0.799, "along_x_y_and_z_at_300_k_w_per_m_k": [0.817, 0.774, 0.807], "by_temperature_w_per_m_k": {"100 K": 0.399, "150 K": 0.55, "200 K": 0.662, "250 K": 0.743, "300 K": 0.799, "400 K": 0.869, "500 K": 0.907, "600 K": 0.93}}, "dielectric_response": {"method": "Perturbation theory in r²SCAN+rVV10 by our DFT code, on a shifted 2×2×2 mesh, with the ions' part from the harmonic modes at Γ. One soft mode can dominate that part in a cell.", "known_error": "These weren't themselves checked against measurements. In 356 oxide cells both constants were a median 2% above those of a method in VASP, whose static constant erred by about 25% against measured oxides. That one was 1.6 to 1.8 times too high for five of nine films with much La or Zr, and only 0.4 to 0.6 of the four highest measured constants, those of Nb₂O₅, SrTa₂O₆, LaLuO₃ and a bismuth borate.", "electronic_dielectric_constant": 4.41, "static_dielectric_constant": 22.6, "mean_born_charges_e": {"Hf": 4.88, "La": 4.34, "O": -2.49, "Ti": 4.44}}, "notes_on_the_results": {"remarks": ["One melt gave no relaxation. The relaxation stalled."]}, "run_times": ["r²SCAN+rVV10 relaxation, perturbation theory with a field and Allen–Feldman sums in our DFT code (101 atoms): 809 s on 16 vCPUs (AMD EPYC)."]}